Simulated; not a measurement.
{"formula": "Mo2CoPt8", "space_group": "C2/m", "property": "magnetic ground state among collinear orders", "method": {"name": "r²SCAN", "program": "dft", "known_error": "On metals of V to Ni other than oxides and halides in our tests, it told rightly whether a magnet has a net moment or is an antiferromagnet in 82 of 96, made strong magnets' net moments 14% too large on average, and gave moments to 13 of 22 that have no magnetic order. Its competing phases and elements may have used any of our builds. Put on one zero, their energies agreed within 0.13 meV per atom in nine of ten, but about one magnetic run in fifty ended in another state."}, "notes": ["The moments are spins alone, and a site's is that within a sphere whose radius is about 0.4 of its atom's shortest bond.", "A label such as Pt2 counts that element's sites, in the structure's order.", "The values with spin–orbit coupling rest on a further run, with no atom moved and the spins started along c. All the others leave it out.", "Moments that are too large can reverse the polarisation's sign, as they do in iron.", "r²SCAN puts the magnetic metals Cr, Fe and Co too low in energy beside many of their compounds, so one that has been made can seem unstable, most of all where that element is among its competing phases.", "In our tests r²SCAN made most magnetic metals' net moments too large, a few by over half. A weak moment can be several times too large, and even a large one may not be real."], "caution": "Some of these results are doubtful; see the notes after them.", "structure": {"cell": {"a": 14.173, "b": 3.87, "c": 6.216, "beta": 104.83}, "sites": [["Mo", "4i", 0.2719, 0, 0.3662], ["Co", "2a", 0, 0, 0], ["Pt", "4i", 0.0939, 0, 0.4537], ["Pt", "4i", 0.1818, 0, 0.9174], ["Pt", "4i", 0.3616, 0, 0.8089], ["Pt", "4i", 0.4519, 0, 0.2664]], "relaxed_in": "r²SCAN", "starting_structure": "a calculated one from the Alexandria database"}, "values": {"magnetic_order": "ferromagnetic", "kind_of_order_is_decided_in_this_method": false, "net_moment_μB_per_formula_unit": 2.23, "magnetisation_T": 0.16, "site_moments_μB": {"Mo": -0.07, "Co": 2.2, "Pt2": 0.03, "Pt4": 0.09}, "spin_polarisation_at_fermi_level_percent": -1, "with_spin_orbit": {"sizes_of_spin_moments_μB": {"Co": 2.18}, "net_spin_moment_μB_per_formula_unit": 2.29}, "without_it_on_the_same_k_points": {"sizes_of_spin_moments_μB": {"Co": 2.2}, "net_spin_moment_μB_per_formula_unit": 2.29}, "list_of_orders": [{"order": "parallel spins", "energy_meV_per_magnetic_atom": 0}, {"order": "spins opposed in none of the Co–Co pairs at 3.87 Å, none at 6.22 Å and all at 7.35 Å", "energy_meV_per_magnetic_atom": 0.3}, {"order": "spins opposed in all of the Co–Co pairs at 3.87 Å, none at 6.22 Å and half at 7.35 Å", "energy_meV_per_magnetic_atom": 25}, {"order": "spins opposed in half of the Co–Co pairs at 3.87 Å, none at 6.22 Å and 1/4 at 7.35 Å", "energy_meV_per_magnetic_atom": 28}]}, "ground_state": {"method": "r²SCAN", "program": "dft", "energy_above_hull_meV_per_atom": 56}, "notes_on_the_results": {"notes": ["By their coarse meshes of k-points, the list's energies can be several meV off.", "The polarisation is averaged over about 0.1 eV, and is negative since it favours the minority spin.", "The magnetic order is undecided, since the lowest states are too close to rank with confidence. One of them has opposed spins and no net moment, and the values are for another.", "This is the lowest state found from eight collinear starts. The list's distances and energies, per Co, are from rougher runs with fewer k-points, on the structure relaxed from parallel spins. With the full k-points, and relaxed only where that promised a gain, the best other state lies 3.4 meV per Co higher. The list leaves out further states, from +28 up."]}}